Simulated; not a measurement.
{"formula": "Ag8ZnGa2", "space_group": "C2/m", "property": "plasma frequency and Fermi velocity", "method": {"name": "r²SCAN", "program": "The DFT code and BoltzTraP2 26.3.1", "known_error": "In our tests on 28 metals, its plasma frequencies missed the measured ones by 13% in the median and were mostly too high, most of all in the magnets Fe and FeSn, at 1.7 and 2.6 times the measured."}, "notes": ["BoltzTraP2 interpolated the bands from 7192 irreducible k-points. The sums over the Fermi surface are at 300 K, without spin–orbit coupling. The plasma frequency is Drude's, unscreened. All electrons are taken to have one mean free path λ, which isn't calculated. Correlations that make electrons heavier are left out."], "structure": {"cell": {"a": 14.472, "b": 4.149, "c": 6.375, "beta": 105.98}, "sites": [["Ag", "4i", 0.093, 0, 0.4523], ["Ag", "4i", 0.1796, 0, 0.9211], ["Ag", "4i", 0.3605, 0, 0.8051], ["Ag", "4i", 0.4537, 0, 0.2658], ["Zn", "2a", 0, 0, 0], ["Ga", "4i", 0.2771, 0, 0.3571]], "relaxed_in": "r²SCAN", "starting_structure": "a calculated one from the Alexandria database"}, "values": {"plasma_frequency_eV": 6.86, "rms_fermi_velocity_1e5_m_per_s": 11.1, "resistivity_times_mean_free_path_1e-16_ohm_m2": 12.1, "lowest_plasma_frequency_eV": 6.44, "highest_plasma_frequency_eV": 7.19, "resistivity_times_mean_free_path_along_best_axis_1e-16_ohm_m2": 11.3, "resistivity_times_mean_free_path_along_worst_axis_1e-16_ohm_m2": 13.3}, "ground_state": {"method": "r²SCAN", "program": "dft", "energy_above_hull_meV_per_atom": 28, "magnetic_order": "none"}, "notes_on_the_results": {"notes": ["The plasma frequency is 7.19 eV at 22° from [101], 6.93 along b and 6.44 at 21° from [10−1], with a root mean square of 6.86. On their own k-mesh, these sums have 0.24 states per eV and atom at the Fermi level.", "The resistivity times λ is 11.3 × 10⁻¹⁶ Ω m² at 20° from [101], 11.9 along b and 13.3 at 24° from [10−1], with a harmonic mean of 12.1."]}, "run_times": {"this_property": ["r²SCAN single point with band energies, 20 runs (11 atoms, 240 k-points): from 13 s (bands at 121 k-points) to 35 s (bands at 858 k-points) on 16 vCPUs (AMD EPYC), summing to 8.9 min.", "BoltzTraP2, band interpolation and Boltzmann transport, 4 runs (11 atoms, 6 bands): from 13 s (121 irreducible k-points) to 36 s (2,573 irreducible k-points) on 4 vCPUs (Intel Xeon), summing to 77 s.", "BoltzTraP2, band interpolation and Boltzmann transport (11 atoms, 6 bands, 7,192 irreducible k-points): 3.2 min on 32 vCPUs (AMD EPYC).", "Together these used 4.2 vCPU-hours."]}}